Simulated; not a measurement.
{"formula": "BaYAgTe3", "space_group": "Cmcm", "property": "lattice thermal conductivity", "of": {"temperature_K": 300}, "method": {"name": "the phonons' Boltzmann equation with three-phonon, four-phonon and isotope scattering, and wave-like tunnelling between branches, on forces from r²SCAN+rVV10", "program": "The DFT code, phono3py 4.13 and FourPhonon 1.3, with our own scripts for the force constants", "known_error": "In our test of r²SCAN near 300 K on 44 crystals that are bonded in three dimensions, it lay typically 13% above single crystals' measured values and 50% above polycrystals', and one in ten was off by a factor of 2."}, "notes": ["The conductivity is a mean over directions, for the perfect lattice as it is at 0 K, whether or not that survives to this temperature.", "The force constants were fitted to the forces in 118 randomly displaced supercells, with Born charges found by perturbation theory with r²SCAN.", "The strongest bonds set the cubic forces' share, which says little of a loosely held atom.", "The carriers' medians are weighted by the heat that each mode carries, and that of the free path needn't be the product of the other two. These medians follow whichever modes still carry the heat, so more scattering can raise them.", "The carriers' speed along a direction is only its part that way, and the figures that name no direction are of the mean.", "Branches are counted from the lowest at each wavevector.", "The phonons' mesh has 750 wavevectors, and a listed mode's share of the heat is that of all its equivalent wavevectors together. The modes nearest Γ also stand for the longer waves that the mesh misses, so their shares, and those of the lowest frequencies, depend on the mesh.", "Tunnelling between branches is in the conductivity, and is left out of the shares of the heat and of the medians.", "The grains' walls are taken to scatter every phonon. The values by axis within one grain have the bulk crystal's tunnelling.", "An element's sites are numbered in the order in which the structure lists them.", "Wavevectors q are in the reciprocal axes of the conventional cell. After ≡ comes the shortest equivalent one.", "The values leave out spin–orbit coupling.", "The remaining notes are on the crystal's structure and ground state.", "r²SCAN+rVV10 puts Cu's and Ag's filled d levels too high, so such a compound's gap is typically 0.6 to 1.1 eV too narrow, and can close.", "With spin–orbit coupling a gap in r²SCAN+rVV10 is usually too narrow, so it needn't be nearer the real one than the gap without."], "values": {"conductivity_W_per_m_K": 1.4, "conductivity_by_axis_W_per_m_K": {"a": 2.0, "b": 0.98, "c": 1.3}, "isotopically_pure_conductivity_W_per_m_K": 1.4, "conductivity_in_100_nm_grains_W_per_m_K": 1.1, "conductivity_by_axis_within_one_100_nm_grain_W_per_m_K": {"a": 1.5, "b": 0.62, "c": 1.1}, "frequency_below_which_heat_is_carried_in_100_nm_grains_cm-1": {"50%": 38, "90%": 98}, "percent_of_heat_by_the_lowest_three_branches_in_100_nm_grains": 53, "lattice_thermal_diffusivity_mm2_per_s": 1.1, "isochoric_heat_capacity_MJ_per_m3_K": 1.27, "heat_carriers": {"median_free_path_nm": 22, "median_speed_km_per_s": 1.7, "median_lifetime_ps": 13, "percent_of_heat_capacity_that_carries_half_the_heat": 1.2}, "heat_carriers_along_the_best_direction": {"median_speed_km_per_s": 1.4, "median_lifetime_ps": 12, "percent_of_heat_capacity_that_carries_half_the_heat": 0.87}, "heat_carriers_along_the_worst_direction": {"median_speed_km_per_s": 1.5, "median_lifetime_ps": 26, "percent_of_heat_capacity_that_carries_half_the_heat": 0.18}, "frequency_below_which_heat_is_carried_cm-1": {"50%": 30, "90%": 91}, "percent_of_heat_by_frequency_cm-1": {"0 to 20": 27, "20 to 40": 38, "40 to 60": 11, "60 to 80": 11, "80 to 100": 7, "100 to 120": 2, "over 120": 4}, "percent_of_heat_by_branch": {"1": 20, "2": 21, "3": 23, "4": 3, "5": 3, "6": 1, "7 to 36": 28}, "modes_that_carry_the_most_heat": [{"branch": 3, "at": "q = (0, 1/5, 0)", "equivalent_wavevectors": 2, "frequency_cm-1": 14, "speed_km_per_s": 3.0, "lifetime_ps": 140, "percent_of_heat": 4.4}, {"branch": 3, "at": "q = (1/15, 0, 0)", "equivalent_wavevectors": 2, "frequency_cm-1": 17, "speed_km_per_s": 3.5, "lifetime_ps": 76, "percent_of_heat": 3.5}, {"branch": 2, "at": "q = (1/15, 1/5, 0)", "equivalent_wavevectors": 4, "frequency_cm-1": 11, "speed_km_per_s": 1.7, "lifetime_ps": 160, "percent_of_heat": 3.0}, {"branch": 3, "at": "q = (1/15, 1/5, 0)", "equivalent_wavevectors": 4, "frequency_cm-1": 24, "speed_km_per_s": 3.4, "lifetime_ps": 26, "percent_of_heat": 2.0}, {"branch": 3, "at": "q = (1/15, 1/5, 1/5)", "equivalent_wavevectors": 8, "frequency_cm-1": 28, "speed_km_per_s": 3.0, "lifetime_ps": 16, "percent_of_heat": 1.8}, {"branch": 3, "at": "q = (1/15, 0, 1/5)", "equivalent_wavevectors": 4, "frequency_cm-1": 25, "speed_km_per_s": 3.1, "lifetime_ps": 25, "percent_of_heat": 1.8}, {"branch": 1, "at": "q = (1/15, 1/5, 1/5)", "equivalent_wavevectors": 8, "frequency_cm-1": 14, "speed_km_per_s": 1.6, "lifetime_ps": 39, "percent_of_heat": 1.2}, {"branch": 1, "at": "q = (0, 1/5, 1/5)", "equivalent_wavevectors": 4, "frequency_cm-1": 13, "speed_km_per_s": 1.8, "lifetime_ps": 52, "percent_of_heat": 1.2}], "heat_capacity_weighted_anharmonic_linewidth_percent_of_frequency": 2.3, "cubic_forces_at_classical_thermal_displacements_percent_of_harmonic": 22, "four_phonon_percent_of_heat_carrying_phonons_scattering": 12, "tunnelling_percent_of_conductivity": 8}, "structure": {"cell": {"a": 4.505, "b": 14.955, "c": 11.417}, "sites": [["Ag", "4c", 0, 0.4683, 0.25], ["Ba", "4c", 0, 0.7551, 0.25], ["Y", "4a", 0, 0, 0], ["Te", "4c", 0, 0.0797, 0.25], ["Te", "8f", 0, 0.3608, 0.0509]], "relaxed_in": "r²SCAN+rVV10", "starting_structure": "a measured one from the Crystallography Open Database"}, "ground_state": {"method": "r²SCAN+rVV10", "program": "dft", "energy_above_hull_meV_per_atom": 0, "magnetic_order": "none"}, "notes_on_the_results": {"notes": ["The conductivity would be 14% higher without four-phonon scattering, and 1% lower in the relaxation-time approximation.", "Our own correction for the longest sound waves, which phono3py's mesh samples poorly, gives 10% of the conductivity.", "Tunnelling isn't calculated again for the mean values without four-phonon scattering, with one isotope of each element and in grains, but is held at 0.12 W/(m K).", "By the fitted force constants, the lowest optical mode at Γ is 37 cm⁻¹, with 51% of its kinetic energy on Te (41% on Te2 and 10% on Te1), 26% on Ba and 18% on Y; and the lowest mode of the waves that double the cell, at the zone-boundary point q = (1, 0, 0) ≡ (0, 1, 0), is 19 cm⁻¹, moving the atoms mostly along c, with 55% of its kinetic energy on Te (33% on Te2 and 22% on Te1), 20% on Y and 19% on Ba. Under 40 cm⁻¹ the fit can be off by tens of cm⁻¹, and can hide a weak instability.", "A separate calculation of its harmonic spectrum, by frozen waves, found no imaginary mode at its own wavevectors."]}, "run_times": {"this_property": ["Drawing of randomly displaced supercells: 2 s on 4 vCPUs (AMD EPYC).", "r²SCAN+rVV10 single point, 122 runs: from 12 s (36 atoms, 2×2×2 k-mesh) to 48 s (60 atoms, 12 k-points) on 16 vCPUs (AMD EPYC), summing to 47 min.", "r²SCAN DFPT permittivity and Born charges with their ground state (12 atoms, 81 k-points, further k-points of its own for the field's response): 52 s on 16 vCPUs (AMD EPYC).", "phono3py and FourPhonon, phonon Boltzmann transport with three-phonon scattering and randomly sampled four-phonon processes, after a fit of force constants to given forces (12 atoms, 750 three-phonon q-points): 3.9 min on 16 vCPUs (AMD EPYC).", "Together these used 14 vCPU-hours."]}}